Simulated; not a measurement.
{"formula": "Pd2AuSb", "space_group": "P4/mmm", "property": "optical response and colour of a metal", "method": {"name": "r²SCAN", "program": "dft", "known_error": "In our tests on 21 metals, its reflectance near 633 nm missed the measured one by 4 percentage points in the median, but by 19 to 28 in copper, TiN and AuAl₂, and in an earlier test by 38 in VN."}, "notes": ["The spectrum is that of independent particles, without local fields or spin–orbit coupling. The free electrons' damping isn't calculated, but taken as 0.1 eV. The transitions between bands are smeared by 0.1 eV, and their lifetimes, which would smooth peaks and dips, are left out.", "A reflectance is a flat surface's at normal incidence, and the colour is that of its mirror reflection in daylight. They and ε are means over polarisations. The film is free-standing and has that mean ε, and the sunlight is AM1.5G. The sphere is far smaller than the wavelength, and a value for a range is a mean over photon energy.", "r²SCAN puts the filled d bands of Au too high, so any transitions from them begin too low, in a true metal by some tenths of an eV.", "The lowest plasmon is taken as the first energy at which ε₁ rises through zero with an ε₂ under 2, or under 5 if that zero is sharp. The strongest peak of energy loss can lie far higher. Over 8 eV ε₁ often grazes zero, so the plasmon can be many eV wide, and another zero could have counted. Its energy hasn't been tested against measurement."], "structure": {"cell": {"a": 3.453, "c": 5.863}, "sites": [["Pd", "2g", 0, 0, 0.2526], ["Au", "1c", 0.5, 0.5, 0], ["Sb", "1d", 0.5, 0.5, 0.5]], "relaxed_in": "r²SCAN", "starting_structure": "a calculated one from the Alexandria database"}, "values": {"unscreened_plasma_energy_of_free_electrons_eV": 5.55, "least_unscreened_plasma_energy_over_polarisations_eV": 5.29, "polarisation_of_plasmon_and_onset": "none, as they are those of the mean ε", "lowest_plasmon_eV": 13.01, "interband_onset_eV": null, "reflectance_percent": {"450 nm": 57, "550 nm": 59, "633 nm": 61, "650 nm": 62}, "permittivity_at_633_nm": {"ε1": -8.4, "ε2": 21}, "interband_ε2": {"0.5 eV": 46, "0.75 eV": 36, "1 eV": 35, "1.25 eV": 34, "1.5 eV": 27, "2 eV": 20, "3 eV": 12, "5 eV": 7.7}, "plasmonic_quality_−ε1/ε2_at_633_nm": 0.4, "colour_CIELAB": {"L*": 81, "a*": 2, "b*": 2, "C*": 2}, "sunlight_absorbed_by_an_opaque_piece_percent": 36, "daylight_through_a_10_nm_film_percent": 24, "width_of_hyperbolic_range_eV": 0.0, "absorption_of_a_small_sphere_in_water_um2_per_um3": {"400 to 700 nm": 16, "700 to 1350 nm": 4.9}, "mean_interband_ε2_from_800_to_2500_nm": 35}, "ground_state": {"method": "r²SCAN", "program": "dft", "energy_above_hull_meV_per_atom": 106, "magnetic_order": "none"}, "notes_on_the_results": {"notes": ["The free electrons' plasma energy is 5.55 eV (5.7 across c and 5.3 along c). The mean ε₁ first rises through zero at 9.14 eV, but with an ε₂ of 3.0 that is too damped to count as a plasmon. With such a loss a zero counts only if its width is under a fifth of its energy, and this one's width is more than that energy. The lowest zero that is sharp, or has little loss, is the plasmon at 13.01 eV.", "The mean ε₂ of the transitions between bands is already over 1 at 0.3 eV, the lowest energy that is looked at, so no onset is given. A clear window, in which it stays under 1 just above the plasmon, is looked for only where the plasmon lies under 5 eV.", "At 633 nm, by axis, ε is −13 + 24i across c and 1.5 + 15i along c. Depending on the polarisation, it reflects 69% across c and 47% along c, a contrast of 21 points by the unrounded values.", "The absorption of a small sphere of it in water has no strong, clear peak between 0.5 and 5 eV, but rises to 65 μm² per μm³ by 5 eV. The sphere's plasmon needs ε₁ near −3.5 and a small ε₂.", "From 1.81 eV to 2.68 eV, ε₁ is negative for one polarisation and positive for another, and that is the widest of several such stretches. But to count as hyperbolic it has to be larger in size than ε₂ in both, and no such range is 0.05 eV wide. Within that stretch it comes nearest at 2.44 eV, where ε is −7.9 + 16i across c and 4.0 + 16i along c."]}, "run_times": {"this_property": ["r²SCAN single point with independent-particle optics (4 atoms, 810 k-points, 405-point k-mesh for the optics, 68 bands, k·p interpolation between the k-points): 23 s on 4 vCPUs (AMD EPYC)."]}}